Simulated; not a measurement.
{"formula": "K2CuCoF6", "space_group": "P4/mmm", "property": "orbital make-up of the electronic states", "method": {"name": "r²SCAN+U (U = 2.3 eV on Co), with Löwdin's projections of the states", "program": "our DFT code", "known_error": "In our tests on eleven compounds of Cr to Ni, VASP's U, which acts on other orbitals than our DFT code's, gave the d states 1 to 9 points more of the valence edge, in one made the lowest empty state another band's, and moved the d states' centre up by up to 0.4 eV and the anion's p down by up to 0.6 in the five where those were compared, while another choice of orbitals often changes a share by 10 to 60% of itself."}, "notes": ["Our DFT code projects the states on free atoms' orbitals, made orthogonal by Löwdin's method, and our own script averages over energy, so counts and shares are approximate.", "A shell's centre is the mean energy of the middle 80% of its filled states, over all its element's atoms, and its marks are the means around their 10% and 90% points. Its count includes its share of the bonds, so a formally empty shell has one too.", "What a shell has below the lowest energy that is counted, as in the 2s bands of N, O and F, is left out, so its count can be short.", "Energies are from the Fermi level, and states are counted down to −12 eV, or −17 for K 3p. A shell may have gaps between its marks, so its centre is a mean and needn't be a level. Weight in a distant band can pull a mark far out, and the centre too.", "The U lowers the filled states of the shell that it acts on and raises the empty ones, so these figures depend on its size.", "Densities of states are of both spins, and are converged to about 5%, except beside narrow peaks and in dips. Those at the Fermi level are averaged over about 0.1 eV, so beside a steep edge they take in its tail.", "The empty d shell of K isn't projected on, though those of Ca, Sr and Ba are. So the other atoms' figures take in part of that weight, and can read up to about a fifth higher than they would beside one of those three.", "The rest of the states lies in shells that aren't named, such as most elements' outer s, or in no orbital, as between the atoms. Most metals' empty p shells aren't projected on, so their neighbours' counts and shares take in part of that weight.", "The remaining notes are on the crystal's structure and ground state.", "r²SCAN+U can choose the wrong magnetic order, or give one to a crystal that really has none."], "caution": "The crystal's structure or ground state is in some doubt; see the notes after the results.", "structure": {"cell": {"a": 4.064, "c": 7.978}, "sites": [["K", "2g", 0, 0, 0.2439], ["Cu", "1c", 0.5, 0.5, 0], ["Co", "1d", 0.5, 0.5, 0.5], ["F", "2e", 0, 0.5, 0.5], ["F", "2f", 0, 0.5, 0], ["F", "2h", 0.5, 0.5, 0.2457]], "relaxed_in": "r²SCAN+U (U = 2.3 eV on Co)", "starting_structure": "a calculated one, made by putting other elements into a structure from the Materials Project or the Crystallography Open Database and relaxing it with the learned potential PET-OMat"}, "values": {"filled_shells": {"K 3p": {"electrons_per_atom": 6.0, "centre_eV": -12.83, "lower_mark_eV": -12.9, "upper_mark_eV": -12.7}, "Cu 3d": {"electrons_per_atom": 9.2, "centre_eV": -2.67, "lower_mark_eV": -5.7, "upper_mark_eV": -1.2}, "Co 3d": {"electrons_per_atom": 7.1, "centre_eV": -3.52, "lower_mark_eV": -6.7, "upper_mark_eV": -1.4}, "F 2p": {"electrons_per_atom": 5.7, "centre_eV": -4.96, "lower_mark_eV": -6.7, "upper_mark_eV": -3.2}}, "states_at_the_fermi_level_per_eV_per_atom": 0.1, "mean_states_per_eV_per_atom_in_ranges_from_the_fermi_level": {"−1.5 to 0 eV": 0.18, "−0.3 to 0 eV": 0.095, "0 to 0.3 eV": 0.12, "0 to 1.5 eV": 0.067}, "shares_at_the_fermi_level_percent": {"Cu 3d": 76, "F 2p": 20, "Co 3d": 1, "the rest": 3}, "states_at_the_fermi_level_per_eV_per_atom_of_its_element": {"Cu 3d": 0.78, "Co 3d": 0.009, "F 2p": 0.034}}, "ground_state": {"method": "r²SCAN+U", "program": "our DFT code", "energy_above_hull_meV_per_atom": 15, "magnetic_order": "ferrimagnetic"}, "notes_on_the_results": {"notes": ["Within 1.5 eV of the Fermi level the density of states, per eV and atom and averaged over about 0.1 eV, is highest (0.51) at the lower end of that range. Within 1.5 eV of the Fermi level it is lowest (0.000) at the upper end of that range.", "The remaining notes are on the crystal's structure and ground state.", "The electrons with a U may settle in several states, and this is the lowest that a search found in this cell.", "The crystal comes out as a metal with its U, which suits insulators: a U favours moments, and an order of charges or orbitals that would open a gap can be missed."]}, "run_times": {"this_property": ["Our DFT code, r²SCAN+U single point with density of states (10 atoms, 405 k-points, 2,304-point k-mesh for the density of states, spin-polarised): 54 s on 16 vCPUs (AMD EPYC)."]}}